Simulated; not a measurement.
{"material": "amorphous Ge₃₃S₆₇", "nominal_atomic_percent": {"Ge": 33.0, "S": 67.0}, "how_its_cells_were_made": "A learned potential (a NEP) cooled 6 melts of about 100 atoms (starting temperature 1200 K) at 0.7 K/ps, under 0.3 GPa, and another, PET-MAD, annealed them. VASP, in r²SCAN+rVV10 without spin, then relaxed each glass's atoms and volume at 0 K. The melts were cooled under a load, which was chosen to bring six trial glasses near their measured densities. So fast a quench leaves more disorder than a real glass has, and the composition may really crystallise or unmix.", "cell": "Number 5 of 6. One cell's values scatter about the glass's.", "atoms_in_the_cell": {"Ge": 33, "S": 67}, "structure": {"method": "A learned potential's quench, last relaxed in r²SCAN+rVV10 by our DFT code.", "cubic_cell_side_angstrom": 14.029, "positions_angstrom": {"Ge": [[1.56, 2.45, 6.14], [12.56, 10.87, 5.48], [7.48, 12.91, 8.53], [4.76, 3.79, 6.36], [3.82, 1.0, 8.43], [4.3, 10.24, 0.58], [3.12, 9.59, 7.28], [6.68, 3.69, 3.62], [11.69, 4.44, 8.2], [9.81, 9.36, 11.48], [0.19, 10.68, 8.47], [4.12, 10.12, 4.01], [9.83, 8.74, 0.81], [4.98, 2.6, 0.83], [9.77, 2.83, 2.37], [2.32, 8.69, 10.38], [4.38, 7.69, 12.16], [12.78, 9.96, 2.17], [9.59, 6.6, 9.59], [13.6, 0.17, 13.45], [12.2, 2.96, 4.94], [5.45, 4.36, 11.96], [1.9, 6.1, 5.94], [10.14, 1.18, 13.33], [4.59, 1.68, 11.68], [5.68, 11.8, 6.4], [7.35, 10.58, 2.95], [10.48, 8.18, 4.45], [1.02, 11.62, 13.85], [12.6, 3.05, 11.46], [8.85, 12.78, 11.11], [11.04, 6.34, 12.58], [3.25, 4.16, 3.23]], "S": [[6.81, 3.21, 5.8], [13.62, 11.47, 3.6], [8.52, 5.38, 8.05], [6.97, 11.78, 10.38], [5.65, 13.91, 7.45], [0.37, 9.74, 10.49], [5.79, 6.33, 11.04], [4.29, 5.88, 6.3], [0.31, 2.03, 12.45], [3.66, 0.09, 10.44], [1.36, 4.2, 7.31], [2.23, 7.1, 11.93], [12.21, 4.88, 6.05], [9.11, 0.1, 9.29], [4.5, 3.08, 8.46], [4.81, 0.72, 13.66], [2.26, 11.46, 8.08], [4.57, 12.26, 4.6], [2.01, 0.54, 7.26], [0.91, 13.49, 1.07], [8.62, 8.41, 2.62], [6.55, 2.61, 11.08], [2.47, 7.79, 8.37], [9.58, 3.66, 8.45], [11.69, 0.25, 0.58], [11.75, 6.5, 9.02], [13.12, 3.09, 9.27], [0.25, 9.64, 0.49], [6.21, 1.8, 2.52], [10.67, 1.61, 5.86], [10.77, 6.69, 0.71], [8.39, 13.83, 13.0], [6.16, 11.34, 1.0], [1.56, 5.39, 3.69], [10.79, 1.77, 11.31], [12.78, 12.38, 8.53], [7.91, 11.87, 6.61], [12.97, 12.84, 6.52], [10.74, 0.24, 4.31], [3.37, 3.55, 11.77], [13.48, 9.32, 6.85], [5.31, 9.97, 7.55], [2.52, 9.15, 5.22], [9.31, 3.02, 0.21], [3.06, 11.24, 13.01], [5.92, 8.95, 3.87], [10.96, 10.64, 1.04], [2.83, 10.27, 2.25], [10.61, 11.43, 11.23], [5.2, 5.26, 3.14], [4.92, 8.06, 0.22], [8.83, 8.69, 9.57], [8.66, 4.58, 3.21], [5.94, 4.48, 0.08], [12.76, 4.91, 12.68], [9.14, 0.8, 3.15], [11.9, 3.32, 2.75], [9.26, 5.56, 11.54], [12.5, 8.06, 3.24], [2.86, 2.96, 1.43], [11.75, 8.31, 11.78], [0.09, 1.8, 4.63], [13.9, 12.47, 12.1], [8.39, 9.07, 13.14], [3.53, 2.48, 4.88], [10.46, 10.46, 5.04], [4.4, 9.44, 10.79]]}}, "density": {"method": "The volume that VASP's r²SCAN+rVV10 gave after the learned potential's quench.", "known_error": "It was about 4% under the measured density in 32 chalcogenide glasses and films.", "g_per_cm3": 2.73}, "thermal_conductivity": {"method": "Calculated by the harmonic theory of Allen and Feldman, in r²SCAN+rVV10 without spin, by our plane-wave PAW DFT code. That relaxed the cell's atoms again at its volume, to 0.003 eV/Å, and found its force constants by perturbation theory, at 300 eV and Γ. They were interpolated to 4×4×4 wavevectors, with the long-ranged forces of the Born charges. A mode's diffusivity sums its couplings to the others by the heat flux, and we gave that sum's delta function a Gaussian's standard deviation of 0.62 meV, which is four spacings of the lower half of the modes. The modes have Bose–Einstein statistics, and the structure is frozen at every temperature. Anharmonicity, the long free paths of sound waves, any electrons' heat and a film's interfaces are left out.", "known_error": "It usually reads low, and it failed its check on changes. For about 35 chalcogenide glasses and films at room temperature, it gave a median of about 0.75 of the measured value, and 0.6 to 1.15 for eight in ten. Most bulk selenides read about 0.7, as did Ge₂Sb₂Te₅, the best-measured film, while one laboratory's films and two Te-rich glasses mostly read high. It followed the changes among bulk Ge–Ga–Se glasses, but among like tellurides it did worse than assuming none. Other temperatures are unchecked, and many such glasses soften or crystallise below 600 K.", "at_300_k_w_per_m_k": 0.228, "along_x_y_and_z_at_300_k_w_per_m_k": [0.2, 0.173, 0.31], "by_temperature_w_per_m_k": {"100 K": 0.177, "150 K": 0.201, "200 K": 0.215, "250 K": 0.223, "300 K": 0.228, "400 K": 0.233, "500 K": 0.236, "600 K": 0.238}}, "dielectric_response": {"method": "Perturbation theory in r²SCAN+rVV10 by our DFT code, on one shifted k-point, with the ions' part from the harmonic modes at Γ. One soft mode can dominate that part in a cell.", "known_error": "These weren't checked against measurements, and defect levels in a quenched cell's gap can inflate them. In 99 chalcogenide cells the electronic constant was a median 6% above that of a method in VASP, and the static one 9%.", "electronic_dielectric_constant": 4.57, "static_dielectric_constant": 6.56, "mean_born_charges_e": {"Ge": 2.49, "S": -1.23}}, "run_times": ["r²SCAN+rVV10 relaxation, perturbation theory with a field and Allen–Feldman sums in our DFT code (100 atoms): 576 s on 16 vCPUs (AMD EPYC)."]}